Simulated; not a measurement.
{"formula": "Y3SbO3", "space_group": "C2/m", "property": "electric field gradients and quadrupole couplings", "method": {"name": "r²SCAN", "program": "dft", "known_error": "In our tests on 74 crystals, 83 quadrupole couplings of various elements lay typically 10% from the measured ones, and within 25% four times in five, though small ones can be far off."}, "notes": ["The gradients are for atoms at rest. Vzz is the tensor's principal value of largest size. A coupling is the size of eQVzz/h, for the isotope's tabulated quadrupole moment Q (Stone, IAEA, INDC(NDS)-0833, 2021). A site's number counts its element's sites in the structure's order.", "Spin–orbit coupling is left out, which can move the gradients at and beside Sb. In our tests it moved some heavy elements' by next to nothing, and Bi's in Bi₂Se₃ by over half."], "caution": "Some of these results are doubtful; see the notes after them.", "values": {"sites": {"Y1": {"Vzz_1e21_V_per_m2": 9.36, "asymmetry": 0.61}, "Y2": {"Vzz_1e21_V_per_m2": 10.4, "asymmetry": 0.15}, "Y3": {"Vzz_1e21_V_per_m2": 13.4, "asymmetry": 0.57}, "Sb": {"Vzz_1e21_V_per_m2": 3.47, "asymmetry": 0.22, "Vzz_axis": "at 58° to its shortest bond (to Y)", "isotope": "121Sb", "quadrupole_coupling_size_MHz": 45.5, "highest_NQR_line_MHz": 13.5}, "O1": {"Vzz_1e21_V_per_m2": 2.41, "asymmetry": 0.28, "isotope": "17O", "quadrupole_coupling_size_MHz": 1.49, "highest_NQR_line_MHz": 0.44}, "O2": {"Vzz_1e21_V_per_m2": -1.26, "asymmetry": 0.88, "isotope": "17O", "quadrupole_coupling_size_MHz": 0.777, "highest_NQR_line_MHz": 0.21}, "O3": {"Vzz_1e21_V_per_m2": 1.19, "asymmetry": 0.39, "isotope": "17O", "quadrupole_coupling_size_MHz": 0.737, "highest_NQR_line_MHz": 0.215}}}, "structure": {"cell": {"a": 13.067, "b": 3.856, "c": 11.702, "beta": 118.43}, "sites": [["Y", "4i", 0.1204, 0, 0.4419], ["Y", "4i", 0.1285, 0, 0.9009], ["Y", "4i", 0.3431, 0, 0.793], ["Sb", "4i", 0.3813, 0, 0.3189], ["O", "4i", 0.0629, 0, 0.1924], ["O", "4i", 0.3108, 0, 0.5913], ["O", "4i", 0.3363, 0, 0.9851]], "relaxed_in": "r²SCAN", "starting_structure": "a guess, made by putting other elements into another crystal's structure, and relaxing or resizing it with learned potentials"}, "ground_state": {"method": "r²SCAN", "program": "dft", "energy_above_hull_meV_per_atom": 39, "magnetic_order": "none"}, "notes_on_the_results": {"notes": ["By Löwdin's projections, Sb's p orbital along the axis of Vzz holds 1.37 electrons, and the two across it 1.38 each on average. These counts move charge from anions to cations, so they compare only between sites with like neighbours, and to about 0.03 electron. In our tests an imbalance of under 0.2 electron followed the gradient poorly.", "Where the asymmetry is near 1, Vzz's sign and axis say little.", "The remaining notes are on the crystal's structure and ground state.", "At its size, the gap in r²SCAN is typically 20 to 40% too narrow, by our tests, and can be under half the real one."]}, "run_times": {"this_property": ["r²SCAN single point with electric field gradients (14 atoms, 160 k-points): 7 s on 16 vCPUs (AMD EPYC).", "r²SCAN single point (14 atoms, 160 k-points): 10 s on 16 vCPUs (AMD EPYC).", "Together these used 4.5 vCPU-minutes."]}}